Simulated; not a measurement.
{"formula": "K2NaP", "space_group": "P6_3/mmc", "property": "band gap", "method": {"name": "HSE06, without phonons or spin–orbit coupling, but for the values that name the coupling", "program": "dft", "known_error": "In our tests on 150 semiconductors to which it gave 1 to 4 eV, HSE06 missed the measured gap by 0.3 eV on average, and was up to about 1 eV too narrow in ionic ones."}, "structure": {"cell": {"a": 5.183, "c": 10.233}, "sites": [["K", "4f", "1/3", "2/3", 0.5853], ["Na", "2b", 0, 0, 0.25], ["P", "2c", "1/3", "2/3", 0.25]], "relaxed_in": "r²SCAN+rVV10", "starting_structure": "a calculated one, made by putting other elements into a structure from the Materials Project or the Crystallography Open Database and relaxing it with the learned potential PET-OMat"}, "values": {"band_gap_eV": 1.03, "gap_type": "direct", "valence_top_at": "Γ", "conduction_bottom_at": "Γ", "least_direct_gap_eV": 1.03, "band_gap_with_spin_orbit_eV": 1.01}, "ground_state": {"method": "r²SCAN+rVV10", "program": "dft", "energy_above_hull_meV_per_atom": 0, "band_gap_eV": 0.8, "magnetic_order": "none"}, "notes_on_the_results": {"notes": ["The gap with spin–orbit coupling is HSE06's, less the 0.02 eV that the coupling takes from the gap in r²SCAN on this structure."]}, "run_times": {"this_property": ["HSE06 single point with band energies (8 atoms, 81 k-points, bands at 5 k-points): 21 s on 16 vCPUs (Intel Xeon).", "r²SCAN single point, 2 runs (8 atoms): 5 s (75 k-points) and 11 s (196 k-points) on 4 vCPUs.", "r²SCAN single point with band energies, 2 runs (8 atoms, 108 k-points): 6 s (bands at 3 k-points) and 8 s (bands at 84 k-points) on 4 vCPUs (AMD EPYC).", "r²SCAN+SOC single point with band energies (8 atoms, 81 k-points, with a search for the band edges over many further k-points): 5 s on 16 vCPUs (AMD EPYC).", "Together these used 8.9 vCPU-minutes.", "Of these, the runs added for a study of the band edges with spin–orbit coupling (methods run: r²SCAN, r²SCAN+SOC) used 3.3 vCPU-minutes.", "A calculation may also rest on runs that weren't added for it."]}}